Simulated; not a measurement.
{"formula": "LiPF6", "space_group": "R-3", "property": "band gap", "method": {"name": "HSE06, without phonons or spin–orbit coupling, but for the values that name the coupling", "program": "dft"}, "values": {"band_gap_eV": 10.79, "gap_type": "direct", "valence_top_at": "Γ", "conduction_bottom_at": "Γ", "least_direct_gap_eV": 10.79, "band_gap_with_spin_orbit_eV": 10.78}, "structure": {"cell": {"a": 4.843, "c": 12.631}, "sites": [["Li", "3a", 0, 0, 0], ["P", "3b", 0, 0, 0.5], ["F", "18f", 0.0418, 0.4189, 0.2405]], "relaxed_in": "r²SCAN", "starting_structure": "a calculated one from the Materials Project"}, "ground_state": {"method": "r²SCAN", "program": "dft", "energy_above_hull_meV_per_atom": 0, "band_gap_eV": 9.24, "magnetic_order": "none"}, "notes_on_the_results": {"notes": ["The gap with spin–orbit coupling is HSE06's, less the 0.01 eV that the coupling takes from the gap in r²SCAN on this structure."], "on_the_method": {"known_error": "In our tests on 19 halides to which it gave over 6 eV, HSE06 was 2 eV narrower than the measured gap on average."}}, "run_times": {"this_property": ["HSE06 single point with band energies (8 atoms, 4×4×4 k-mesh, bands at 1 k-point): 8 s on 16 vCPUs (AMD EPYC).", "r²SCAN+SOC single point with band energies (8 atoms, 5×5×5 k-mesh, with a search for the band edges over many further k-points): 6 s on 16 vCPUs (AMD EPYC).", "Together these used 3.7 vCPU-minutes.", "Of these, the runs added for a study of the band edges with spin–orbit coupling (methods run: r²SCAN+SOC) used 96 vCPU-seconds.", "A calculation may also rest on runs that weren't added for it."]}}